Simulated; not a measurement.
{"formula": "NiCu5", "space_group": "C2/m", "property": "electric field gradients and quadrupole couplings", "method": {"name": "r²SCAN", "program": "our DFT code", "known_error": "In our tests on 74 crystals, 83 quadrupole couplings of various elements lay typically 10% from the measured ones, and within 25% four times in five, though small ones can be far off."}, "notes": ["The gradients are for atoms at rest. Vzz is the tensor's principal value of largest size. A coupling is the size of eQVzz/h, for the isotope's tabulated quadrupole moment Q (Stone, IAEA, INDC(NDS)-0833, 2021). A site's number counts its element's sites in the structure's order.", "The gradient at Ni is less sure than the known error says. In our repeats of gradients over 0.3 × 10²¹ V/m² that passed our other checks, our DFT code's and VASP's sizes differed by over a quarter at 17 of 48 sites of Ni and 12 of 44 of Ir, against 4% of all others."], "caution": "Some of these results are doubtful; see the notes after them.", "structure": {"cell": {"a": 4.343, "b": 7.549, "c": 4.348, "beta": 109.14}, "sites": [["Ni", "2a", 0, 0, 0], ["Cu", "2d", 0, 0.5, 0.5], ["Cu", "4g", 0, 0.3331, 0], ["Cu", "4h", 0, 0.1653, 0.5]], "relaxed_in": "r²SCAN", "starting_structure": "a calculated one from the Alexandria database"}, "values": {"sites": {"Ni": {"Vzz_1e21_V_per_m2": 0.28, "asymmetry": 0.7, "isotope": "61Ni", "quadrupole_coupling_size_MHz": 1.1, "highest_NQR_line_MHz": 0.594}, "Cu1": {"Vzz_1e21_V_per_m2": -1.23, "asymmetry": 0.01, "Vzz_axis": "towards a neighbouring Ni", "isotope": "63Cu", "quadrupole_coupling_size_MHz": 6.55, "highest_NQR_line_MHz": 3.28}, "Cu2": {"Vzz_1e21_V_per_m2": 0.62, "asymmetry": 0.12, "Vzz_axis": "at 34° to its shortest bond (to Cu)", "isotope": "63Cu", "quadrupole_coupling_size_MHz": 3.3, "highest_NQR_line_MHz": 1.66}, "Cu3": {"Vzz_1e21_V_per_m2": -0.59, "asymmetry": 0.52, "Vzz_axis": "along c", "isotope": "63Cu", "quadrupole_coupling_size_MHz": 3.16, "highest_NQR_line_MHz": 1.65}}}, "ground_state": {"method": "r²SCAN", "program": "our DFT code", "energy_above_hull_meV_per_atom": 17, "magnetic_order": "none"}, "notes_on_the_results": {"notes": ["By Löwdin's projections, Cu1's d orbitals hold 9.79 electrons, and dxy + dx²−y² − (dxz + dyz)/2 − dz² is +0.01, with z along the axis of Vzz; Cu2's d orbitals hold 9.78 electrons, and dxy + dx²−y² − (dxz + dyz)/2 − dz² is −0.01, with z along the axis of Vzz; Cu3's d orbitals hold 9.79 electrons, and dxy + dx²−y² − (dxz + dyz)/2 − dz² is +0.01, with z along the axis of Vzz. These counts move charge from anions to cations, so they compare only between sites with like neighbours, and to about 0.03 electron. A positive imbalance makes Vzz more positive, but uneven p orbitals, which aren't counted, often outweigh it.", "At Ni, a coarser mesh of k-points may change the gradient by up to a quarter, or by 0.04 × 10²¹ V/m² where it is small."]}, "run_times": {"this_property": ["Our DFT code, r²SCAN single point with electric field gradients, 2 runs (6 atoms): 25 s (3,150 k-points) and 56 s (19×19×19 k-mesh) on 16 vCPUs (AMD EPYC).", "Our DFT code, r²SCAN single point (6 atoms, 1,440 k-points): 58 s on 4 vCPUs (AMD EPYC).", "Together these used 25 vCPU-minutes."]}}